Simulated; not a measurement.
{"formula": "Y2ZnTiO6", "space_group": "P2_1/c", "property": "effective masses", "method": {"name": "r²SCAN without spin–orbit coupling or phonons, as the bare bands' conductivity masses, averaged over each edge's carriers at 300 K", "program": "The DFT code and BoltzTraP2 26.3.1", "known_error": "We have no test on bands as narrow as its holes', whose masses depend strongly on the functional, and whose real carriers often hop as small polarons, while in our tests the electrons' masses of 12 semiconductors were 8% off HSE06's."}, "notes": ["A carrier's mass is the harmonic mean over directions.", "The distance to the next band is the least at one k-point, among the states within 0.1 eV of the edge.", "Coordinates of k are in the reciprocal axes of the conventional cell.", "The remaining notes are on the crystal's structure and ground state.", "In a wide-gap oxide of Ti, V, Nb, Ta, Mo or W, the gap in r²SCAN is typically 0 to 15% below the measured edge of absorption, by our tests."], "caution": "Some of these results are doubtful; see the notes after them.", "structure": {"cell": {"a": 5.293, "b": 5.632, "c": 9.241, "beta": 124.3}, "sites": [["Y", "4e", 0.2281, 0.0705, 0.7477], ["Zn", "2a", 0, 0, 0], ["Ti", "2d", 0.5, 0, 0.5], ["O", "4e", 0.1444, 0.1843, 0.4441], ["O", "4e", 0.256, 0.7053, 0.4364], ["O", "4e", 0.3753, 0.0446, 0.258]], "relaxed_in": "r²SCAN", "starting_structure": "a calculated one from the Open Quantum Materials Database"}, "values": {"electron_mass_mₑ": 2.1, "electron_masses_by_direction_mₑ": {"along b": 1.2, "at 19° from c": 2.6, "at 19° from the normal to the bc plane": 4.4}, "electron_density_of_states_mass_mₑ": 2.1, "effective_density_of_conduction_states_at_300_K_per_cm3": 7.4e+19, "conduction_bottom_at": "zone-boundary point k = (0.5, 0, 0)", "distance_to_the_next_conduction_band_eV": 0.09, "hole_mass_mₑ": 3.2, "hole_masses_by_direction_mₑ": {"along b": 2.1, "along a": 3.0, "normal to the ab plane": 9.4}, "hole_density_of_states_mass_mₑ": 10, "effective_density_of_valence_states_at_300_K_per_cm3": 8e+20, "valence_top_at": "near k = (0.46, 0, −0.43)", "distance_to_the_next_valence_band_eV": 0.0}, "ground_state": {"method": "r²SCAN", "program": "dft", "energy_above_hull_meV_per_atom": 24, "magnetic_order": "none"}, "notes_on_the_results": {"notes": ["The valence band comes within 0.02 eV of its top at the zone-boundary point k = (0.5, 0, 0) too.", "A check of the slopes at some points suggests that the interpolation makes the holes about 10% too heavy."]}, "run_times": {"this_property": ["r²SCAN single point with band energies, 6 runs (20 atoms, 48 k-points): from 9 s (bands at 69 k-points) to 25 s (bands at 320 k-points) on 16 vCPUs (AMD EPYC), summing to 1.7 min.", "r²SCAN single point with band energies (20 atoms, 48 k-points, bands at 1 k-point): 12 s on 4 vCPUs (AMD EPYC).", "BoltzTraP2, band interpolation and Boltzmann transport (20 atoms, 10 bands, 632 irreducible k-points): 43 s on 4 vCPUs (AMD EPYC).", "Together these used 31 vCPU-minutes."]}}